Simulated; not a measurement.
{"defect": "Ga in place of Al", "place": "0.1 Å into the amorphous InGaZn₄O₇ from interface 1, amorphous InGaZn₄O₇ under amorphous Al₂O₃", "stack": "amorphous Al₂O₃ on amorphous InGaZn₄O₇", "series": ["Ga on the Al site of amorphous Al₂O₃ in a stack of amorphous Al₂O₃ on amorphous InGaZn₄O₇, by its depth at interface 1, amorphous InGaZn₄O₇ under amorphous Al₂O₃"], "model": "The clean cell has 273 atoms and is 11.0 × 11.0 Å in the plane. It repeats 14 Å of amorphous InGaZn₄O₇ and 11 Å of amorphous Al₂O₃, with no vacuum. The periodic stack has 14 Å of amorphous InGaZn₄O₇ and 11 Å of amorphous Al₂O₃, with two abrupt interfaces and no hydrogen. Both glasses were melted and quenched together, with walls to keep their cations from mixing, on the learned potential NEP89, and then annealed on the learned potential PET-MAD, while a restraint kept the layers from polarising along the normal. This one was chosen from 10 that r²SCAN relaxed, by their energies, gaps, built-in fields and odd coordinations. r²SCAN aged it by keeping whichever of 490 local disturbances lowered it, and relaxed its atoms and its period at a fixed area. The disorder of so small a cell leaves a built-in field of about 0.6 V/nm in the amorphous Al₂O₃, in r²SCAN. It is one model of many possible local structures.", "method": "Plane-wave PAW DFT in our DFT code, with waves that fade out about a cutoff of 510 eV and end at 561, the one k-point (¼, ¼, ¼) and 0.01 eV of Gaussian smearing. The meta-GGA r²SCAN and the screened hybrid HSE06 each relaxed all the atoms, at a fixed lattice. The learned potential PET-MAD, which knows no charge, relaxed 46 starts near this site and proposed 8 forms. Rough neutral single points, and then the relaxed states' orbitals, suggested which charges could be stable with the Fermi level between about -0.1 and 4.1 eV on HSE06's scale below. No charge past ±4 was tried, nor past ±2 in a cell that differs from the clean one only by an O atom or an added H. r²SCAN relaxed the likeliest forms, and some that were built by rule, with the charge +2, +1, 0 or −1. In each charge that it held, it also relaxed any new form among the lowest two that another learned potential found from those forms and 32 or more distortions. That search had two rounds, whose starts and forms are counted together, repeats included. The second had more and other distortions, and handed up to twice as many forms to r²SCAN. HSE06 relaxed the lowest of them and further starts, with the charge 0 or −1. Each charge's lowest state was then solved again, in every functional, with a free spin and a search for lower electronic states. A charge counts only if it stays at the defect. Its periodic images are removed by this study's own solution of Komsa and Pasquarello's model, with a Gaussian charge and a fitted dipole between layers of calculated permittivity, lined up at the far atoms. As a check, HSE06 relaxed each state again in a cell of twice the area, without that search. A layer's band edges are calculated apart, in the same functional on a k-mesh, and lined up by the potential at its inner atoms. They are the bulk material's, and lack a thin layer's confinement, though a monolayer's are those of the lone sheet. A crystal's have r²SCAN's shift from spin–orbit coupling, which nothing else has, and a glass's lie in the tails of its bands. No energy has vibrations or temperature.", "known_errors": "Against 10 measured levels of dangling bonds at Si and SiC under SiO₂, HSE06 was 0.58 eV off on average (28% of the gap). That failed our check, as it did no better between like cases than predicting no change. On Si its +1/0 levels were on average 0.31 eV too low (28%), and its 0/−1 levels 0.13 eV too high (12%). On SiC those of a C adatom over a second-layer C, which may not be the measured centre, were 2.01 eV too high (62%). Against 46 measured levels of main-group defects in bulk crystals, placed in the middle of such stacks' channels, HSE06 gave a value for 43, and was 0.13 eV off on average (7% of the gap). That missed our marks, but beat predicting no change between like cases. Against 24 measured levels of transition metals placed likewise, HSE06 was 0.18 eV off on average (13% of the gap). That passed our check. Against 9 measured levels in insulators, which are less surely assigned, HSE06 gave a value for 7, and was 0.54 eV off on average (8% of the insulator's calculated gap), mostly too low. That missed our marks, but beat predicting no change between like cases. Against 36 measured valence offsets at insulators, HSE06 was 0.73 eV off on average (36% of their size), mostly too low. That missed our marks, but beat predicting no change between like cases. HSE06's isotropic hyperfine couplings were a median of 22% from 9 measured ones. That missed our marks, but beat predicting no change between like cases. A 4×4 k-mesh moved r²SCAN's formation energies of seven defects by up to 0.03 eV (about 1%) in a stack on Si that is 12 Å wide, and a Si vacancy's by 0.18 eV (about 5%) in one of 11 Å. The search for forms had one round unless the method says two, and it can miss a lower one, above all in a glass. After one round, a harder search put some charge over 0.1 eV lower in r²SCAN in 18 of 70 random defects, by 0.55 eV on average (19% of those formation energies) and up to 1.3. After two, a third round did so in 8 of 50 others, by 0.47 eV on average (23% of those formation energies) and up to 1.0. A state with fewer than two unpaired electrons had our DFT code's light search for lower electronic states, and its standard one lowered none of 180 such states. In 139 defects, VASP's r²SCAN levels on the same structures differed by 0.02 eV on average (0.8% of the first layer's HSE06 gap).", "notes": ["None of the other charges that were tried gave HSE06 a deep level in that range. This cell can't show a shallow level.", "In HSE06 the valence band of amorphous Al₂O₃ reaches into the gap of amorphous InGaZn₄O₇, to 0.15 eV, so a level or a Fermi level under that lies in that band."], "conventions": "Edges, levels and orbitals count from each functional's own valence edge of amorphous InGaZn₄O₇, where that layer comes nearest to the defect. A formation energy has the Fermi level there, and exchanges atoms with α-Ga and fcc Al. A solid element has its r²SCAN structure, a dense k-mesh, and no spin unless it's Cr, Mn, Fe, Co or Ni. A hybrid's energy for a metal is a doubtful zero, as the program often warned there of an unstable state, and its search lowered Co and Ni by 0.1 to 0.3 eV an atom. Atoms keep their numbers in the clean stack. The near atoms' places count from the defect's centre, with z across the layers. Each is at its periodic image nearest that, so a bond may cross the cell's edge. An IAO charge is an atom's charge in our DFT code's intrinsic atomic orbitals.", "the_site_in_the_clean_stack_in_HSE06": {"atoms": [{"atom": "Al146", "bonds_angstrom": ["O 1.779", "O 1.802", "O 1.892", "O 1.967", "O 2.028"], "iao_charge": 1.25}]}, "band_edges_eV": {"HSE06": {"amorphous InGaZn₄O₇": {"valence": 0.0, "conduction": 2.47}, "amorphous Al₂O₃": {"valence": 0.15, "conduction": 5.59}}, "HISS": {"amorphous InGaZn₄O₇": {"valence": 0.0, "conduction": 3.4}, "amorphous Al₂O₃": {"valence": 0.07, "conduction": 6.57}}, "TASK": {"amorphous InGaZn₄O₇": {"valence": 0.0, "conduction": 2.25}, "amorphous Al₂O₃": {"valence": 0.02, "conduction": 6.14}}, "r²SCAN": {"amorphous InGaZn₄O₇": {"valence": 0.0, "conduction": 1.32}, "amorphous Al₂O₃": {"valence": 0.1, "conduction": 4.47}}}, "lowest held charges as the Fermi level rises through the gap of amorphous InGaZn₄O₇": {"HSE06": ["0"], "HISS": ["0"], "TASK": ["0"], "r²SCAN": ["0"]}, "charge_states": [{"charge": "0", "formation_energy_eV": {"HSE06": 2.76, "HISS": 2.91, "r²SCAN": 2.83}, "in_HSE06": {"net_spin_moment_mu_B": 0, "atoms": [{"atom": "Ga274", "bonds_angstrom": {"O245": 1.832, "O255": 1.851, "O269": 1.955, "O101": 2.086, "O78": 2.103}, "iao_charge": 1.09}], "new_bonds_angstrom": {"O78–Ga274": 2.1, "O101–Ga274": 2.09, "O245–Ga274": 1.83, "O255–Ga274": 1.85, "O269–Ga274": 1.96}, "largest_move_of_a_host_atom_angstrom": {"within 5 Å": 0.09, "beyond": 0.03}, "included_correction_for_periodic_images_eV": 0.0, "near_atoms_angstrom": {"Ga274": [0.0, 0.0, 0.0], "O245": [1.01, 1.52, -0.15], "O255": [0.69, -1.7, 0.25], "O269": [-1.84, 0.6, 0.27], "O101": [-0.2, -0.08, 2.07], "O78": [-0.34, -0.32, -2.05], "Al192": [-1.83, 0.62, 2.09], "Al144": [0.92, -1.68, 2.17], "O228": [2.29, -0.41, 2.01], "Al163": [0.82, 2.88, 0.95], "Zn48": [-2.02, 2.5, -0.32], "Zn53": [1.43, -0.98, -2.81], "Ga8": [-0.97, 1.19, -3.0], "Zn61": [2.73, 1.79, -1.05], "Zn24": [-0.49, -3.4, 0.15], "O104": [-2.49, -2.33, 0.4], "O96": [-0.85, 2.71, -1.98]}}, "change of HSE06's formation energy in a cell of twice the area, eV": 0.0}], "to_add_to_HSE06's_formation_energies_eV": {"with Al from amorphous Al₂O₃ that is in equilibrium with the element O": -7.49}, "charges_tried_and_not_held": {"HSE06": {"−1": "an electron lay in the stack's own empty states, wholly or in part"}, "r²SCAN": {"+2": "a hole lay in the stack's own filled states, wholly or in part", "+1": "a hole lay in the stack's own filled states, wholly or in part", "−1": "an electron lay in the stack's own empty states, wholly or in part"}}, "agreement_of_the_functionals": {"formation_energies_of_one_sign": "1 of 1"}, "run_times": ["r²SCAN relaxation in our DFT code, 8 runs (273 atoms): 41 to 1,319 s each on 16 vCPUs (AMD EPYC, Intel Xeon).", "search of the defect's forms with the learned potential PET-MAD, 2 runs (273 atoms): 262 to 276 s each on 16 vCPUs (AMD EPYC).", "r²SCAN single point with a search for lower states in our DFT code, 2 runs (273 atoms): 156 to 236 s each on 16 vCPUs (AMD EPYC, Intel Xeon).", "r²SCAN rough single points on the proposed forms in our DFT code (273 atoms): 91 s on 16 vCPUs (AMD EPYC).", "relaxations with a learned potential, and not DFT, 2 runs (273 atoms): 7 to 11 s each on one shared H100.", "HSE06 relaxation in our DFT code, 2 runs (273 atoms): 400 to 1,331 s each on 16 vCPUs (AMD EPYC, Intel Xeon).", "HSE06 single point with a search for lower states in our DFT code, 2 runs (273 atoms): 607 to 782 s each on 32 vCPUs (AMD EPYC).", "HSE06 relaxation in our DFT code, 2 runs (273 to 546 atoms): 33 to 48 s each on one H100.", "HISS single point with a search for lower states in our DFT code (273 atoms): 52 s on one H100.", "HISS single point with a search for lower states in our DFT code (273 atoms): 625 s on 32 vCPUs (AMD EPYC).", "TASK single point with a search for lower states in our DFT code (273 atoms): 17 s on one H100.", "TASK single point with a search for lower states in our DFT code (273 atoms): 135 s on 16 vCPUs (AMD EPYC).", "HSE06 relaxation in our DFT code (546 atoms): 30 s on one H200."]}